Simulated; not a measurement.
{"material": "amorphous Al₀.₈Si₀.₂O₁.₆ on InGaAs₂", "family": "amorphous insulators on silicon, germanium and other cubic channels", "design": {"channel": "InGaAs2", "host": "Al", "guest": "Si", "share": 0.2, "nitrogen": 0}, "what": "one periodic stack of amorphous Al₀.₈Si₀.₂O₁.₆ and InGaAs₂(001), with two interfaces", "formula": "Al52Ga24In24As40O116Si13", "method": "A stack is periodic, with two abrupt interfaces on InGaAs₂(001), and has no native oxide, interlayer, hydrogen or fixed charge. Both of the channel's faces end in Ga and In. The insulator has just enough extra anions to take the electrons of the faces' cut bonds. The channel is an unstrained, ordered cell of eight atoms, and not a random alloy. The insulator was melted and quenched between the faces by the learned potential PET-MAD, with every mass set to 25 u, under restraints that keep the channel whole, its back bonds free of anions, the anions apart and the film unpolarised. Then r²SCAN relaxed it for up to about eight steps at one k-point, with the channel's inner planes held, and lined up the two sides by the potentials at their atoms. The insulator's edges are medians over 6 cells of the glass alone, which PET-MAD quenched and r²SCAN relaxed. They are from PBE0 with 1/ε∞ of exact exchange, in one snapshot of PET-MAD's zero-point and 300 K vibrations. The channel's edges are HSE06's at r²SCAN's lattice, with the valence edge raised as spin–orbit coupling raises r²SCAN's. The code is our DFT code, but for the channel's lattice and spin–orbit shift and the glass's ε∞, which are VASP's.", "check_against_measurements": {"summary": "This method failed its check, against internal photoemission from one group on 12 channels and photoemission from seven groups on silicon. Between channels, a change in the insulator's conduction edge over the channel's valence edge was 0.68 eV off (root mean square), where 0.5 was allowed and predicting no change gives 0.70. A change of insulator was 0.69 eV off for electrons, against 0.64, and 0.87 for holes, against 0.92. Without silica, both were about twice as far off as predicting no change. Against internal photoemission, the conduction edges of insulators other than silica lay 0.5 eV too low on silicon, on average, and 0.5 eV too high on germanium. Barriers for holes were 0.7 eV too high on average, and Al₂O₃'s and HfO₂'s on silicon 0.9 to 2.3 eV too high. Nine of the alloy channels weren't compared, SiGe among them. The channel's gap, which the barrier for electrons subtracts, is unchecked, as are the density, the permittivity and the bonds.", "properties": {}}, "caveats": ["The potential feels no long-range field, and it sets where the ions near the interface end up, and so the interface's dipole. Melting eight pairs again in r²SCAN moved their mean barriers by up to 0.7 eV, and the standard errors leave that out.", "A stack has a gap if r²SCAN gives it over 0.3 eV at its one k-point. The others are averaged in, and the mean is unsound if they are the majority.", "By our own rule, a cell is partly crystallised if its cations' strongest Bragg peak is over half a perfect crystal's. Glassy ones have 0.15 to 0.4 of it, and some lie between.", "The hybrid's gaps of these glasses can miss those of real films by about 2 eV either way. Silica's is 9.9 eV against a measured 8.9 (Afanas'ev and Stesmans, 2000)."], "against_photoemission": "This very pair wasn't compared. In the check's Al₂O₃ on InGaAs₂, the insulator's conduction edge over the channel's valence edge is 0.27 eV below one group's measured value, and the barrier for holes is 1.33 eV above what follows from that group's gap of the insulator. This design may miss by another amount.", "this_stack": {"electron_barrier_ev": 3.427, "hole_barrier_ev": 3.586, "r2scan_gap_at_one_k_point_ev": 1.524}, "mean_of_all_stacks": {"electron_barrier_ev": 3.652, "hole_barrier_ev": 3.361, "percent_with_a_gap": 100.0}, "partly_crystallised": false, "strongest_bragg_peak_of_the_cations": 0.134, "mean_atom_of_the_channel_faces": {"bonds_to_insulator_anions": 2.062, "bonds_to_insulator_cations": 0.375, "bonds_along_the_face": 0.0, "share_with_under_four_bonds": 0.062}, "largest_force_left_ev_angstrom": 0.11, "quench_ps": 13.8, "structure_from_learned_potential": {"lattice_angstrom": [[11.782, 0.0, 0.0], [0.0, 11.782, 0.0], [0.0, 0.0, 33.55]], "sites_fractional": [["Ga", 0.9775, 0.0018, 0.4408], ["In", 0.249, 0.2701, 0.4377], ["Ga", 0.9981, 0.5278, 0.4354], ["In", 0.2329, 0.7453, 0.4484], ["Ga", 0.5283, 0.0445, 0.4323], ["In", 0.7672, 0.2809, 0.4293], ["Ga", 0.4733, 0.465, 0.4255], ["In", 0.7726, 0.804, 0.4407], ["As", 0.1113, 0.3877, 0.3944], ["As", 0.3778, 0.1356, 0.3934], ["As", 0.111, 0.8776, 0.4006], ["As", 0.3768, 0.6306, 0.3991], ["As", 0.6209, 0.3847, 0.3865], ["As", 0.8961, 0.1377, 0.3933], ["As", 0.6123, 0.883, 0.3959], ["As", 0.8864, 0.6557, 0.3938], ["Ga", 0.0082, 0.2565, 0.3495], ["In", 0.2473, 0.9988, 0.353], ["Ga", 0.0068, 0.7595, 0.35], ["In", 0.2536, 0.5036, 0.3507], ["Ga", 0.4981, 0.2501, 0.3489], ["In", 0.7543, 0.0051, 0.352], ["Ga", 0.5008, 0.7496, 0.3525], ["In", 0.7638, 0.5191, 0.35], ["As", 0.1151, 0.125, 0.3073], ["As", 0.385, 0.375, 0.3073], ["As", 0.1151, 0.625, 0.3073], ["As", 0.385, 0.875, 0.3073], ["As", 0.6151, 0.125, 0.3073], ["As", 0.885, 0.375, 0.3073], ["As", 0.6151, 0.625, 0.3073], ["As", 0.885, 0.875, 0.3073], ["Ga", 0.0, 0.0, 0.2634], ["In", 0.25, 0.25, 0.2634], ["Ga", 0.0, 0.5, 0.2634], ["In", 0.25, 0.75, 0.2634], ["Ga", 0.5, 0.0, 0.2634], ["In", 0.75, 0.25, 0.2634], ["Ga", 0.5, 0.5, 0.2634], ["In", 0.75, 0.75, 0.2634], ["As", 0.1151, 0.375, 0.2195], ["As", 0.385, 0.125, 0.2195], ["As", 0.1151, 0.875, 0.2195], ["As", 0.385, 0.625, 0.2195], ["As", 0.6151, 0.375, 0.2195], ["As", 0.885, 0.125, 0.2195], ["As", 0.6151, 0.875, 0.2195], ["As", 0.885, 0.625, 0.2195], ["Ga", 0.0, 0.25, 0.1756], ["In", 0.25, 0.0, 0.1756], ["Ga", 0.0, 0.75, 0.1756], ["In", 0.25, 0.5, 0.1756], ["Ga", 0.5, 0.25, 0.1756], ["In", 0.75, 0.0, 0.1756], ["Ga", 0.5, 0.75, 0.1756], ["In", 0.75, 0.5, 0.1756], ["As", 0.1151, 0.125, 0.1317], ["As", 0.385, 0.375, 0.1317], ["As", 0.1151, 0.625, 0.1317], ["As", 0.385, 0.875, 0.1317], ["As", 0.6151, 0.125, 0.1317], ["As", 0.885, 0.375, 0.1317], ["As", 0.6151, 0.625, 0.1317], ["As", 0.885, 0.875, 0.1317], ["Ga", 0.0066, 0.9953, 0.0888], ["In", 0.2525, 0.2485, 0.0854], ["Ga", 0.0026, 0.4989, 0.0906], ["In", 0.2407, 0.7632, 0.0867], ["Ga", 0.4977, 0.0076, 0.0856], ["In", 0.7468, 0.2475, 0.0872], ["Ga", 0.4993, 0.5018, 0.0915], ["In", 0.7439, 0.7554, 0.0868], ["As", 0.1047, 0.3749, 0.0446], ["As", 0.3891, 0.1345, 0.036], ["As", 0.107, 0.8808, 0.0399], ["As", 0.3821, 0.6241, 0.0507], ["As", 0.6135, 0.3871, 0.0477], ["As", 0.8833, 0.1119, 0.0463], ["As", 0.6107, 0.8828, 0.0406], ["As", 0.8979, 0.6296, 0.0483], ["Ga", 0.9782, 0.2502, 0.0038], ["In", 0.2141, 0.0363, 0.9977], ["Ga", 0.0004, 0.6976, 0.9885], ["In", 0.2512, 0.5003, 0.0074], ["Ga", 0.4944, 0.2936, 0.9983], ["In", 0.7946, 0.9562, 0.0006], ["Ga", 0.4752, 0.7557, 0.0055], ["In", 0.7802, 0.4856, 0.0103], ["Al", 0.8922, 0.9527, 0.5971], ["Al", 0.0539, 0.3283, 0.6215], ["O", 0.0634, 0.8263, 0.6875], ["O", 0.4734, 0.7245, 0.7327], ["O", 0.3781, 0.4343, 0.7863], ["O", 0.471, 0.6088, 0.5737], ["O", 0.1807, 0.8119, 0.9265], ["Al", 0.7177, 0.0889, 0.5777], ["O", 0.3401, 0.3477, 0.6778], ["Al", 0.7512, 0.319, 0.945], ["Al", 0.3261, 0.2924, 0.7997], ["O", 0.7246, 0.3624, 0.7431], ["O", 0.8555, 0.332, 0.9866], ["Si", 0.0552, 0.91, 0.6503], ["O", 0.0213, 0.8559, 0.606], ["Si", 0.2562, 0.7237, 0.9545], ["O", 0.1423, 0.9437, 0.8684], ["Al", 0.1451, 0.1769, 0.9251], ["Al", 0.4788, 0.875, 0.8794], ["O", 0.399, 0.0013, 0.8862], ["Si", 0.0914, 0.675, 0.8024], ["O", 0.9752, 0.6109, 0.8093], ["Al", 0.6268, 0.3659, 0.617], ["Al", 0.0438, 0.0648, 0.7623], ["O", 0.8835, 0.4324, 0.4523], ["O", 0.0225, 0.6647, 0.5494], ["Al", 0.8663, 0.0141, 0.5186], ["O", 0.1537, 0.0788, 0.5556], ["O", 0.2005, 0.5935, 0.7945], ["O", 0.5656, 0.4249, 0.8426], ["O", 0.4127, 0.9602, 0.629], ["Si", 0.3515, 0.5389, 0.5629], ["O", 0.543, 0.8707, 0.8343], ["Al", 0.0369, 0.0497, 0.858], ["Al", 0.2648, 0.5069, 0.7615], ["Al", 0.3838, 0.3178, 0.5091], ["Al", 0.6175, 0.6998, 0.7522], ["Al", 0.6937, 0.2925, 0.6962], ["Al", 0.7052, 0.5038, 0.7632], ["Si", 0.2303, 0.1753, 0.5761], ["O", 0.4868, 0.0314, 0.4832], ["O", 0.7304, 0.6894, 0.5584], ["O", 0.3352, 0.1049, 0.6945], ["Al", 0.1425, 0.8443, 0.7304], ["O", 0.552, 0.2582, 0.6952], ["O", 0.2909, 0.5602, 0.712], ["Si", 0.8159, 0.0668, 0.9089], ["Al", 0.5102, 0.6255, 0.6265], ["Al", 0.8278, 0.5816, 0.9247], ["O", 0.5628, 0.8427, 0.9197], ["O", 0.2022, 0.321, 0.9113], ["O", 0.0138, 0.0486, 0.4944], ["O", 0.5268, 0.2483, 0.5212], ["Al", 0.4787, 0.5127, 0.816], ["O", 0.9529, 0.3243, 0.7739], ["O", 0.7412, 0.0563, 0.8682], ["O", 0.1109, 0.6058, 0.4682], ["O", 0.2867, 0.1592, 0.6184], ["O", 0.4935, 0.298, 0.6061], ["O", 0.6499, 0.8351, 0.7684], ["O", 0.7408, 0.9333, 0.601], ["O", 0.598, 0.292, 0.9564], ["O", 0.9717, 0.2235, 0.6457], ["O", 0.1826, 0.3344, 0.8135], ["Al", 0.3675, 0.9561, 0.4988], ["Al", 0.2997, 0.712, 0.8401], ["O", 0.6218, 0.0525, 0.8002], ["Al", 0.1241, 0.5934, 0.521], ["O", 0.6473, 0.6894, 0.626], ["Al", 0.2577, 0.1064, 0.7397], ["O", 0.2389, 0.0319, 0.4844], ["O", 0.538, 0.8439, 0.5759], ["O", 0.7151, 0.2358, 0.5976], ["O", 0.7469, 0.4807, 0.9503], ["O", 0.2265, 0.0512, 0.9344], ["O", 0.3128, 0.4675, 0.601], ["O", 0.7395, 0.2959, 0.4911], ["Al", 0.7044, 0.4461, 0.8571], ["O", 0.8009, 0.1785, 0.9346], ["O", 0.9136, 0.8301, 0.9773], ["Al", 0.3401, 0.3408, 0.9295], ["O", 0.5234, 0.4812, 0.6417], ["Al", 0.4818, 0.1959, 0.5685], ["Al", 0.9148, 0.116, 0.6785], ["Al", 0.8137, 0.3141, 0.7835], ["O", 0.7849, 0.1879, 0.6767], ["Si", 0.39, 0.8203, 0.7561], ["O", 0.7517, 0.7171, 0.9273], ["O", 0.4212, 0.2227, 0.9163], ["O", 0.2636, 0.6071, 0.5368], ["O", 0.3467, 0.198, 0.8364], ["O", 0.3543, 0.3658, 0.9808], ["O", 0.1725, 0.4076, 0.7389], ["Al", 0.857, 0.8281, 0.9282], ["O", 0.6382, 0.5607, 0.5037], ["O", 0.0949, 0.1795, 0.8754], ["O", 0.3412, 0.2187, 0.5501], ["O", 0.733, 0.3822, 0.6539], ["O", 0.7472, 0.2269, 0.8161], ["O", 0.8127, 0.5422, 0.8742], ["Al", 0.4244, 0.1405, 0.8733], ["O", 0.3473, 0.8063, 0.9768], ["O", 0.2257, 0.316, 0.4985], ["Si", 0.611, 0.7191, 0.9304], ["O", 0.5663, 0.1845, 0.8635], ["O", 0.944, 0.0348, 0.8978], ["Al", 0.9525, 0.5216, 0.5721], ["O", 0.9544, 0.6081, 0.9478], ["O", 0.815, 0.6958, 0.4844], ["Al", 0.5525, 0.3094, 0.9028], ["O", 0.9298, 0.3801, 0.5976], ["O", 0.7871, 0.4538, 0.8085], ["O", 0.847, 0.9491, 0.4659], ["O", 0.4429, 0.4274, 0.9075], ["O", 0.7772, 0.9563, 0.9369], ["O", 0.8976, 0.8861, 0.5461], ["O", 0.6613, 0.4757, 0.5814], ["O", 0.4005, 0.6896, 0.6495], ["O", 0.1226, 0.4187, 0.6529], ["Al", 0.2184, 0.4334, 0.6893], ["O", 0.8454, 0.5098, 0.5299], ["Si", 0.759, 0.6178, 0.5167], ["O", 0.72, 0.0754, 0.523], ["O", 0.3561, 0.8222, 0.4778], ["O", 0.372, 0.9757, 0.5511], ["O", 0.9373, 0.9911, 0.6483], ["O", 0.5651, 0.6283, 0.8983], ["O", 0.3195, 0.618, 0.9324], ["O", 0.9449, 0.7953, 0.8899], ["Si", 0.5744, 0.9254, 0.7925], ["Al", 0.7436, 0.5925, 0.6033], ["Al", 0.8344, 0.2844, 0.6286], ["Al", 0.4049, 0.3938, 0.633], ["Al", 0.085, 0.8103, 0.8837], ["O", 0.999, 0.0521, 0.8097], ["Al", 0.2643, 0.9362, 0.9002], ["O", 0.163, 0.6615, 0.9844], ["O", 0.8744, 0.0828, 0.5716], ["O", 0.8838, 0.595, 0.6096], ["O", 0.973, 0.2868, 0.5098], ["Al", 0.0224, 0.8093, 0.5551], ["O", 0.008, 0.4123, 0.8603], ["O", 0.4561, 0.9384, 0.7634], ["Si", 0.6715, 0.1313, 0.8365], ["O", 0.1682, 0.9832, 0.6496], ["O", 0.085, 0.7715, 0.7697], ["O", 0.1389, 0.2806, 0.5787], ["O", 0.1251, 0.8722, 0.5247], ["O", 0.4049, 0.3603, 0.4575], ["Al", 0.3609, 0.6851, 0.6969], ["O", 0.3869, 0.591, 0.8488], ["Al", 0.5618, 0.5155, 0.5442], ["O", 0.3558, 0.2192, 0.7545], ["Al", 0.3024, 0.0389, 0.6481], ["Al", 0.4295, 0.5728, 0.9001], ["O", 0.5801, 0.577, 0.7845], ["O", 0.0881, 0.1797, 0.9732], ["O", 0.4267, 0.4488, 0.533], ["O", 0.1455, 0.721, 0.8466], ["O", 0.3444, 0.8051, 0.8785], ["Al", 0.6407, 0.1772, 0.4956], ["O", 0.7216, 0.6161, 0.7315], ["O", 0.2911, 0.807, 0.7204], ["O", 0.3404, 0.7717, 0.7958], ["Al", 0.0993, 0.3283, 0.5287], ["Al", 0.9186, 0.5064, 0.8382], ["Al", 0.4133, 0.236, 0.705], ["O", 0.0743, 0.4684, 0.5428], ["O", 0.5761, 0.6792, 0.9747], ["Si", 0.1365, 0.006, 0.5147], ["Al", 0.8619, 0.3768, 0.501], ["O", 0.6385, 0.1514, 0.4437], ["O", 0.7001, 0.3442, 0.8942], ["O", 0.1365, 0.184, 0.7534], ["Si", 0.4653, 0.9549, 0.585], ["O", 0.9541, 0.0677, 0.7235], ["Al", 0.0943, 0.3165, 0.7703], ["Al", 0.6707, 0.805, 0.5897], ["O", 0.555, 0.0713, 0.5814], ["O", 0.1746, 0.9823, 0.7481], ["Al", 0.1215, 0.3235, 0.8627]]}, "structure_after_r2scan": {"lattice_angstrom": [[11.782, 0.0, 0.0], [0.0, 11.782, 0.0], [0.0, 0.0, 33.55]], "sites_fractional": [["Ga", 0.9732, 0.9904, 0.441], ["In", 0.247, 0.2688, 0.4351], ["Ga", 0.9927, 0.5187, 0.4355], ["In", 0.2232, 0.7327, 0.4514], ["Ga", 0.5232, 0.0324, 0.4325], ["In", 0.7581, 0.2694, 0.4284], ["Ga", 0.4704, 0.4611, 0.4274], ["In", 0.768, 0.7898, 0.4414], ["As", 0.1078, 0.3851, 0.3933], ["As", 0.3766, 0.1307, 0.3935], ["As", 0.109, 0.869, 0.4015], ["As", 0.3744, 0.6274, 0.4006], ["As", 0.6164, 0.3811, 0.3869], ["As", 0.8949, 0.1308, 0.3939], ["As", 0.6103, 0.8739, 0.3959], ["As", 0.8853, 0.6499, 0.3939], ["Ga", 0.0046, 0.2525, 0.3496], ["In", 0.2441, 0.9943, 0.3535], ["Ga", 0.005, 0.7563, 0.35], ["In", 0.2533, 0.503, 0.351], ["Ga", 0.4956, 0.2473, 0.3489], ["In", 0.751, 0.0002, 0.3527], ["Ga", 0.4973, 0.7449, 0.3524], ["In", 0.7601, 0.5147, 0.3505], ["As", 0.1151, 0.125, 0.3073], ["As", 0.385, 0.375, 0.3073], ["As", 0.1151, 0.625, 0.3073], ["As", 0.385, 0.875, 0.3073], ["As", 0.6151, 0.125, 0.3073], ["As", 0.885, 0.375, 0.3073], ["As", 0.6151, 0.625, 0.3073], ["As", 0.885, 0.875, 0.3073], ["Ga", 0.0, 0.0, 0.2634], ["In", 0.25, 0.25, 0.2634], ["Ga", 0.0, 0.5, 0.2634], ["In", 0.25, 0.75, 0.2634], ["Ga", 0.5, 0.0, 0.2634], ["In", 0.75, 0.25, 0.2634], ["Ga", 0.5, 0.5, 0.2634], ["In", 0.75, 0.75, 0.2634], ["As", 0.1151, 0.375, 0.2195], ["As", 0.385, 0.125, 0.2195], ["As", 0.1151, 0.875, 0.2195], ["As", 0.385, 0.625, 0.2195], ["As", 0.6151, 0.375, 0.2195], ["As", 0.885, 0.125, 0.2195], ["As", 0.6151, 0.875, 0.2195], ["As", 0.885, 0.625, 0.2195], ["Ga", 0.0, 0.25, 0.1756], ["In", 0.25, 0.0, 0.1756], ["Ga", 0.0, 0.75, 0.1756], ["In", 0.25, 0.5, 0.1756], ["Ga", 0.5, 0.25, 0.1756], ["In", 0.75, 0.0, 0.1756], ["Ga", 0.5, 0.75, 0.1756], ["In", 0.75, 0.5, 0.1756], ["As", 0.1151, 0.125, 0.1317], ["As", 0.385, 0.375, 0.1317], ["As", 0.1151, 0.625, 0.1317], ["As", 0.385, 0.875, 0.1317], ["As", 0.6151, 0.125, 0.1317], ["As", 0.885, 0.375, 0.1317], ["As", 0.6151, 0.625, 0.1317], ["As", 0.885, 0.875, 0.1317], ["Ga", 0.0081, 0.9925, 0.0884], ["In", 0.2544, 0.2454, 0.0856], ["Ga", 0.0034, 0.497, 0.09], ["In", 0.2429, 0.7597, 0.0867], ["Ga", 0.4992, 0.004, 0.0856], ["In", 0.7489, 0.2448, 0.0871], ["Ga", 0.5016, 0.4994, 0.0911], ["In", 0.745, 0.7529, 0.0866], ["As", 0.1048, 0.3688, 0.0445], ["As", 0.3877, 0.1261, 0.0365], ["As", 0.1055, 0.8725, 0.0399], ["As", 0.381, 0.6176, 0.0503], ["As", 0.6138, 0.382, 0.0473], ["As", 0.8817, 0.1043, 0.0459], ["As", 0.6103, 0.8776, 0.0398], ["As", 0.8962, 0.6245, 0.0476], ["Ga", 0.9798, 0.2409, 0.004], ["In", 0.2117, 0.028, 0.9982], ["Ga", 0.9997, 0.6844, 0.9874], ["In", 0.2534, 0.4896, 0.0066], ["Ga", 0.4948, 0.2817, 0.9994], ["In", 0.7972, 0.9445, 0.9999], ["Ga", 0.4761, 0.746, 0.0048], ["In", 0.7813, 0.4771, 0.0092], ["Al", 0.888, 0.928, 0.5971], ["Al", 0.0512, 0.2999, 0.62], ["O", 0.0601, 0.8005, 0.6869], ["O", 0.4726, 0.7043, 0.7305], ["O", 0.3737, 0.4127, 0.7858], ["O", 0.4674, 0.5854, 0.5734], ["O", 0.1788, 0.7917, 0.9253], ["Al", 0.7144, 0.0662, 0.5776], ["O", 0.338, 0.3223, 0.6774], ["Al", 0.7518, 0.3044, 0.9453], ["Al", 0.3234, 0.2706, 0.7994], ["O", 0.7225, 0.3442, 0.7419], ["O", 0.856, 0.3212, 0.9865], ["Si", 0.0519, 0.8852, 0.6498], ["O", 0.0178, 0.8316, 0.6056], ["Si", 0.2561, 0.7065, 0.9537], ["O", 0.1409, 0.9238, 0.8676], ["Al", 0.1429, 0.1598, 0.9247], ["Al", 0.4764, 0.8567, 0.8797], ["O", 0.3956, 0.9826, 0.8865], ["Si", 0.0897, 0.6531, 0.8018], ["O", 0.9712, 0.5942, 0.8098], ["Al", 0.6233, 0.3405, 0.6156], ["Al", 0.0376, 0.0416, 0.7615], ["O", 0.8797, 0.4215, 0.4519], ["O", 0.0181, 0.6397, 0.5514], ["Al", 0.8639, 0.9935, 0.519], ["O", 0.1525, 0.0472, 0.5561], ["O", 0.1925, 0.5667, 0.7925], ["O", 0.5652, 0.4085, 0.8409], ["O", 0.4111, 0.9372, 0.6292], ["Si", 0.3481, 0.5151, 0.5628], ["O", 0.5405, 0.8496, 0.8347], ["Al", 0.0357, 0.03, 0.8578], ["Al", 0.2606, 0.4827, 0.76], ["Al", 0.3814, 0.2966, 0.5079], ["Al", 0.6162, 0.681, 0.7507], ["Al", 0.6903, 0.2714, 0.6956], ["Al", 0.7027, 0.4852, 0.7621], ["Si", 0.2273, 0.1484, 0.5747], ["O", 0.4832, 0.0071, 0.4828], ["O", 0.729, 0.6664, 0.559], ["O", 0.3311, 0.0818, 0.6938], ["Al", 0.1392, 0.8214, 0.7296], ["O", 0.5496, 0.2338, 0.6964], ["O", 0.2882, 0.5361, 0.7106], ["Si", 0.8159, 0.0519, 0.9086], ["Al", 0.5058, 0.5996, 0.6261], ["Al", 0.8259, 0.5662, 0.9234], ["O", 0.5611, 0.8271, 0.9201], ["O", 0.2021, 0.3019, 0.9102], ["O", 0.0118, 0.0266, 0.4957], ["O", 0.5235, 0.2262, 0.5204], ["Al", 0.4756, 0.4929, 0.8145], ["O", 0.949, 0.3014, 0.7738], ["O", 0.7433, 0.0418, 0.8675], ["O", 0.1047, 0.5909, 0.4698], ["O", 0.2828, 0.1345, 0.6173], ["O", 0.4901, 0.2714, 0.6052], ["O", 0.6457, 0.8156, 0.7683], ["O", 0.7371, 0.9084, 0.6015], ["O", 0.5997, 0.2737, 0.9577], ["O", 0.9689, 0.1972, 0.6453], ["O", 0.1785, 0.3093, 0.812], ["Al", 0.3663, 0.9316, 0.4994], ["Al", 0.3013, 0.6924, 0.8401], ["O", 0.6155, 0.0323, 0.8012], ["Al", 0.1196, 0.5709, 0.5221], ["O", 0.6428, 0.6633, 0.6258], ["Al", 0.2511, 0.0842, 0.7384], ["O", 0.2362, 0.0022, 0.4846], ["O", 0.5353, 0.8199, 0.5757], ["O", 0.7124, 0.2118, 0.5975], ["O", 0.7448, 0.4664, 0.9495], ["O", 0.2221, 0.0329, 0.9342], ["O", 0.3102, 0.4425, 0.6008], ["O", 0.7372, 0.2815, 0.4911], ["Al", 0.7024, 0.4248, 0.8564], ["O", 0.8047, 0.1643, 0.9343], ["O", 0.9129, 0.8167, 0.9757], ["Al", 0.3389, 0.3221, 0.9296], ["O", 0.5194, 0.4552, 0.641], ["Al", 0.4772, 0.1702, 0.567], ["Al", 0.9101, 0.0911, 0.6784], ["Al", 0.8093, 0.2949, 0.7826], ["O", 0.7823, 0.1665, 0.6767], ["Si", 0.3885, 0.7961, 0.7552], ["O", 0.7511, 0.7022, 0.9259], ["O", 0.4204, 0.202, 0.9186], ["O", 0.2592, 0.584, 0.5375], ["O", 0.3455, 0.184, 0.8383], ["O", 0.354, 0.3528, 0.9807], ["O", 0.1691, 0.383, 0.7372], ["Al", 0.8557, 0.8145, 0.9266], ["O", 0.6352, 0.5411, 0.5034], ["O", 0.0919, 0.1604, 0.8752], ["O", 0.3368, 0.1936, 0.5484], ["O", 0.7285, 0.3588, 0.6529], ["O", 0.7386, 0.2105, 0.8152], ["O", 0.8107, 0.5214, 0.8735], ["Al", 0.4217, 0.1224, 0.8747], ["O", 0.3478, 0.7906, 0.9746], ["O", 0.2237, 0.2963, 0.4974], ["Si", 0.6108, 0.704, 0.9308], ["O", 0.5643, 0.164, 0.865], ["O", 0.9435, 0.0149, 0.898], ["Al", 0.9488, 0.4975, 0.5728], ["O", 0.9513, 0.5905, 0.948], ["O", 0.8112, 0.6779, 0.4846], ["Al", 0.5523, 0.2871, 0.9049], ["O", 0.9266, 0.354, 0.5972], ["O", 0.7852, 0.4346, 0.8076], ["O", 0.8439, 0.9343, 0.4662], ["O", 0.4439, 0.406, 0.9073], ["O", 0.7744, 0.9419, 0.9363], ["O", 0.8932, 0.8636, 0.5459], ["O", 0.6567, 0.4516, 0.5804], ["O", 0.3964, 0.6657, 0.6485], ["O", 0.1211, 0.3898, 0.6512], ["Al", 0.2156, 0.4083, 0.6877], ["O", 0.8429, 0.4898, 0.5299], ["Si", 0.7563, 0.5974, 0.5166], ["O", 0.7188, 0.0577, 0.523], ["O", 0.3542, 0.7945, 0.4811], ["O", 0.3705, 0.9543, 0.5515], ["O", 0.9345, 0.9663, 0.6482], ["O", 0.5617, 0.6115, 0.9], ["O", 0.3191, 0.5974, 0.933], ["O", 0.9445, 0.7753, 0.889], ["Si", 0.5696, 0.9045, 0.7927], ["Al", 0.7395, 0.5667, 0.6032], ["Al", 0.8317, 0.2606, 0.6285], ["Al", 0.4017, 0.3668, 0.6321], ["Al", 0.0846, 0.7894, 0.8823], ["O", 0.9981, 0.0328, 0.8095], ["Al", 0.2613, 0.9177, 0.9004], ["O", 0.1618, 0.6476, 0.984], ["O", 0.871, 0.0587, 0.5723], ["O", 0.8789, 0.5669, 0.6109], ["O", 0.9713, 0.2672, 0.507], ["Al", 0.0161, 0.7846, 0.5547], ["O", 0.0065, 0.3924, 0.8593], ["O", 0.4502, 0.9158, 0.7641], ["Si", 0.6673, 0.1131, 0.8365], ["O", 0.1656, 0.9578, 0.6495], ["O", 0.0839, 0.7518, 0.7699], ["O", 0.1339, 0.2522, 0.5765], ["O", 0.1189, 0.8434, 0.5232], ["O", 0.4031, 0.3499, 0.4572], ["Al", 0.358, 0.6619, 0.696], ["O", 0.385, 0.5693, 0.8488], ["Al", 0.5582, 0.4934, 0.5432], ["O", 0.35, 0.1947, 0.7546], ["Al", 0.2992, 0.0153, 0.6475], ["Al", 0.4287, 0.5515, 0.9], ["O", 0.5752, 0.5574, 0.7821], ["O", 0.0889, 0.1679, 0.9732], ["O", 0.4232, 0.4259, 0.533], ["O", 0.1471, 0.699, 0.8456], ["O", 0.3431, 0.7862, 0.8782], ["Al", 0.6426, 0.1621, 0.4959], ["O", 0.7228, 0.5983, 0.7312], ["O", 0.2877, 0.783, 0.7201], ["O", 0.3427, 0.7409, 0.7944], ["Al", 0.0968, 0.3058, 0.527], ["Al", 0.9162, 0.4865, 0.8374], ["Al", 0.4105, 0.2113, 0.7051], ["O", 0.0707, 0.4442, 0.5431], ["O", 0.5823, 0.6689, 0.9762], ["Si", 0.1335, 0.9783, 0.5145], ["Al", 0.8615, 0.36, 0.4995], ["O", 0.6351, 0.137, 0.4443], ["O", 0.6973, 0.3254, 0.8945], ["O", 0.1289, 0.1608, 0.7509], ["Si", 0.4639, 0.9314, 0.5852], ["O", 0.9445, 0.0418, 0.7237], ["Al", 0.0901, 0.2932, 0.7687], ["Al", 0.6669, 0.78, 0.5902], ["O", 0.5529, 0.0476, 0.5811], ["O", 0.1691, 0.9599, 0.7472], ["Al", 0.1199, 0.3032, 0.8616]]}, "definitions": "The barrier for holes is the channel's valence edge less the insulator's, and that for electrons is the insulator's conduction edge less the channel's. By our own rule, the glass's valence edge passes over one filled level for every 20 anions, which in oxides usually puts it 0.2 to 0.7 eV under the highest, and with nitrogen can put it further. Its conduction edge passes over up to as many empty levels that are spread over fewer than ten atoms.", "run_times": ["r²SCAN and HSE06 on the channel's crystal in our DFT code (8 atoms): 279 s on 16 vCPUs (AMD EPYC).", "melt, quench and vibrations of the glass with PET-MAD, 6 runs (117 atoms): 1,820 to 1,961 s each on 4 vCPUs (AMD EPYC).", "r²SCAN relaxation of the glass in our DFT code, 6 runs (117 atoms): 81 to 266 s each on 16 vCPUs (AMD EPYC).", "levels of the glass in our DFT code, once with HSE06 and twice with dielectric-dependent PBE0, 6 runs (117 atoms): 115 to 319 s each on 16 vCPUs (AMD EPYC).", "melt and quench of the insulator on the channel with PET-MAD, 10 runs (269 atoms): 1,323 to 1,539 s each on 16 vCPUs (AMD EPYC).", "r²SCAN relaxation of the stack in our DFT code, 10 runs (269 atoms): 243 to 863 s each on 16 vCPUs (AMD EPYC, Intel Xeon)."]}